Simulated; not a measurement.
{"formula": "Ca2Pd2Ag", "space_group": "Immm", "property": "electron–phonon coupling and superconductivity", "method": {"name": "Harmonic phonons and their coupling to the electrons by linear response in r²SCAN, without spin–orbit coupling, and then the isotropic Eliashberg equations, with an assumed μ* of 0.13, the conventional value (arXiv:cond-mat/9604124), which we take at the phonons' root mean square energy", "program": "dft", "known_error": "In our tests on 39 superconductors it gave 0.3 to 5.5 times the measured transition temperature, and typically 1.3 times, on 20 its λ was typically 1.5 times the value inferred from experiment, and a few metals that hardly superconduct, or don't, got transitions of up to 12 K."}, "notes": ["The mesh of phonons stands for a supercell 12 Å wide. The electrons' smearing of 0.4 eV, with which the phonons were calculated, can hide a weak charge-density wave. For the sums over the Fermi surface, the phonons and their coupling were interpolated onto a much denser mesh.", "With an eighth of the points on the mesh for the Fermi surface, λ comes out within 1%. The full mesh's density of states is within 3% of the converged one. The phonons' own mesh wasn't refined. At q = (0, 0.5, 0.5) and q = (0.5, 0, 0.5) in the reciprocal axes of the cell that is given, where a distortion would double the primitive cell, the phonons are merely interpolated, so an instability there could be missed.", "A transition temperature of zero means that none was found down to 0.1 K."], "values": {"electron_phonon_coupling_lambda": 0.15, "lambda_by_the_element_that_moves": {"Ca": 0.04, "Pd": 0.06, "Ag": 0.05}, "three_lowest_branches_share_of_lambda_percent": 45, "most_strongly_coupled_share_of_the_zone_that_gives_half_of_lambda_percent": 44, "superconducting_temperature_K": 0.0, "superconducting_temperature_at_other_mu_star_K": {"0.10": 0, "0.16": 0}, "superconducting_temperature_anisotropic_K": 0.0, "sommerfeld_coefficient_with_phonon_enhancement_mJ_per_K2_per_mol_of_formula_units": 4.0, "states_of_both_spins_at_fermi_level_per_eV_per_atom": 0.3, "plasma_energy_eV": 4.8, "root_mean_square_fermi_speed_1e6_m_per_s": 0.8, "coupling_weighted_logarithmic_mean_phonon_energy_meV": 10, "coupling_weighted_root_mean_square_phonon_energy_meV": 14, "lambda_times_mean_square_phonon_energy_meV2": 27, "phonon_energy_below_which_half_of_lambda_lies_meV": 9.7, "highest_phonon_energy_meV": 28}, "structure": {"cell": {"a": 4.475, "b": 5.787, "c": 8.421}, "sites": [["Ca", "4i", 0, 0, 0.2975], ["Pd", "4g", 0, 0.2689, 0], ["Ag", "2b", 0, 0.5, 0.5]], "relaxed_in": "r²SCAN", "starting_structure": "a calculated one from the Materials Project"}, "ground_state": {"method": "r²SCAN", "program": "dft", "energy_above_hull_meV_per_atom": 0, "magnetic_order": "none"}, "run_times": {"this_property": ["r²SCAN single point, 2 runs (5 atoms): 5 s (75 k-points) and 15 s (864 k-points) on 4 vCPUs (AMD EPYC).", "r²SCAN relaxation (5 atoms, 432 k-points, 2 steps): 14 s on 4 vCPUs (AMD EPYC).", "r²SCAN DFPT electron–phonon coupling with its ground state, Boltzmann resistivity and Eliashberg equations (5 atoms, 432 k-points, 16-point q-mesh, 8,192-point fine k- and q-mesh): 32 min on 60 vCPUs (AMD EPYC).", "Together these used 32 vCPU-hours."]}}